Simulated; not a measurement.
{"formula": "Ba2CoSi2O7", "space_group": "C2/c", "property": "surface energy and band edges", "of": {"face": "(0 0 1)", "termination": "O, with Ba at 0.55 Å and SiO at 1.41 Å beneath it as cut"}, "method": {"name": "r²SCAN+U (U = 2.3 eV on Co) on a slab", "program": "dft"}, "notes": ["The cut isn't flat, but goes round some atoms.", "The cut breaks 17.6 Ba–O (2.70 to 2.95 Å) and 4.4 Co–O (1.97 Å) bonds per nm², for the two new faces together.", "The slab is bare and stoichiometric. A learned potential (PET-OMat) chose its cut and starting positions, from which r²SCAN+U relaxed it.", "The remaining notes are on the crystal's structure and ground state.", "In our tests on oxides, the gap in r²SCAN with a U missed measured ones by 0.5 eV on average, and was about as often too wide as too narrow.", "r²SCAN+U can choose the wrong magnetic order, or give one to a crystal that really has none."], "caution": "Some of these results are doubtful; see the notes after them.", "structure": {"cell": {"a": 8.469, "b": 10.742, "c": 8.485, "beta": 111.44}, "sites": [["Ba", "8f", 0.2265, 0.0419, 0.4737], ["Co", "4e", 0, 0.7423, 0.25], ["Si", "8f", 0.1135, 0.2823, 0.1378], ["O", "4e", 0, 0.3332, 0.25], ["O", "8f", 0.0272, 0.353, 0.9565], ["O", "8f", 0.1099, 0.1329, 0.1321], ["O", "8f", 0.2001, 0.1563, 0.7637]], "relaxed_in": "r²SCAN+U (U = 2.3 eV on Co)", "starting_structure": "a measured one from the Crystallography Open Database", "slab": {"atoms": 48, "thickness_A": 15.8, "surface_cell": {"a": 6.84, "b": 6.84, "gamma": 103.5}}}, "values": {"surface_energy_J_per_m2": null, "ionisation_energy_eV": null, "electron_affinity_eV": null}, "ground_state": {"method": "r²SCAN+U", "program": "dft", "energy_above_hull_meV_per_atom": 0, "magnetic_order": "antiferromagnetic"}, "notes_on_the_results": {"notes": ["More than 3.5 Å below the face, neighbouring atoms move 0.7 Å against each other as the slab relaxes, so it may no longer be a piece of this crystal. So its figures are unreliable, and none is given as a value.", "In the slab, the orbitals that have a U started from the crystal's own filling. The free atoms were slightly shaken. Some or all of the outer Co ions ended in another filling than the crystal's. The outer ions' other fillings weren't searched, and one may lie lower."], "on_the_method": {"known_error": "None applies, since it gives no value."}}, "run_times": {"this_property": ["The learned potential PET-OMat, first guess at the structure, which DFT may not use (24 atoms): 8 s on 4 vCPUs (Intel Xeon).", "The learned potential PET-OMat, screening and relaxations of candidate slabs, 4 runs: from 2.6 min (at most 96 atoms, 1 face) to 12 min (at most 96 atoms, 12 faces) on 16 vCPUs, summing to 21 min.", "r²SCAN+U relaxation in a fixed cell, 11 runs (spin-polarised): from 37 s (24 atoms, 36 k-points, 5 steps) to 22 min (144 atoms, 4 k-points, cell with vacuum, 31 steps) on 16 vCPUs (AMD EPYC), summing to 39 min.", "r²SCAN+U single point, 13 runs (spin-polarised): from 19 s (24 atoms, 36 k-points) to 3.3 min (144 atoms, 6 k-points, cell with vacuum) on 16 vCPUs (AMD EPYC), summing to 13 min.", "r²SCAN+U single point with band energies, 3 runs (spin-polarised, cell with vacuum): from 2.9 min (72 atoms, 9 k-points, bands at 20 k-points) to 11 min (144 atoms, 6 k-points, bands at 17 k-points) on 16 vCPUs (AMD EPYC), summing to 17 min.", "r²SCAN+U single point with band energies, 2 runs (24 atoms, bands at 1 k-point, spin-polarised): 35 s (18 k-points) and 42 s (3×3×3 k-mesh) on 4 vCPUs (AMD EPYC).", "HSE06 single point with band energies (24 atoms, 18 k-points, bands at 2 k-points, spin-polarised): 69 s on 16 vCPUs (AMD EPYC).", "HSE06 single point, 2 runs (48 atoms, 4 k-points, spin-polarised, cell with vacuum): 34 to 63 min each on 16 vCPUs (AMD EPYC).", "Together these used 50 vCPU-hours.", "These runs were for 4 cuts of its faces together."]}}